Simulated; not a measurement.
{"formula": "Co3(PO4)2·H2O", "space_group": "P2_1/c", "property": "orbital make-up of the electronic states", "method": {"name": "r²SCAN+U (U = 2.3 eV on Co), with Löwdin's projections of the states", "program": "our DFT code", "known_error": "In our tests on eleven compounds of Cr to Ni, VASP's U, which acts on other orbitals than our DFT code's, gave the d states 1 to 9 points more of the valence edge, in one made the lowest empty state another band's, and moved the d states' centre up by up to 0.4 eV and the anion's p down by up to 0.6 in the five where those were compared, while another choice of orbitals often changes a share by 10 to 60% of itself."}, "notes": ["Our DFT code projects the states on free atoms' orbitals, made orthogonal by Löwdin's method, and our own script averages over energy, so counts and shares are approximate.", "A shell's centre is the mean energy of the middle 80% of its filled states, over all its element's atoms, and its marks are the means around their 10% and 90% points. Its count includes its share of the bonds, so a formally empty shell has one too.", "What a shell has below the lowest energy that is counted, as in the 2s bands of N, O and F, is left out, so its count can be short.", "Energies are from the valence-band top, and states are counted down to −12 eV. A shell may have gaps between its marks, so its centre is a mean and needn't be a level. Weight in a distant band can pull a mark far out, and the centre too.", "The U lowers the filled states of the shell that it acts on and raises the empty ones, so these figures depend on its size.", "The shares of the highest filled and the lowest empty state are means over any states that are degenerate with them. Those within 0.3 eV can differ, since a flatter band nearby can outweigh that state.", "The rest of the states lies in shells that aren't named, such as most elements' outer s, or in no orbital, as between the atoms. Most metals' empty p shells aren't projected on, so their neighbours' counts and shares take in part of that weight.", "The remaining notes are on the crystal's structure and ground state.", "In our tests on oxides, the gap in r²SCAN with a U missed measured ones by 0.5 eV on average, and was about as often too wide as too narrow.", "r²SCAN+U can choose the wrong magnetic order, or give one to a crystal that really has none."], "caution": "The crystal's structure or ground state is in some doubt; see the notes after the results.", "values": {"filled_shells": {"Co 3d": {"electrons_per_atom": 7.2, "centre_eV": -2.63, "lower_mark_eV": -5.6, "upper_mark_eV": -0.5}, "H 1s": {"electrons_per_atom": 0.4, "centre_eV": -7.62, "lower_mark_eV": -8.5, "upper_mark_eV": -4.7}, "P 3p": {"electrons_per_atom": 1.0, "centre_eV": -6.03, "lower_mark_eV": -7.2, "upper_mark_eV": -3.0}, "O 2p": {"electrons_per_atom": 5.1, "centre_eV": -3.93, "lower_mark_eV": -7.5, "upper_mark_eV": -1.2}}, "shares_within_0.3_eV_of_the_valence_band_top_percent": {"Co 3d": 74, "O 2p": 24, "the rest": 2}, "shares_within_0.3_eV_of_the_conduction_band_bottom_percent": {"Co 3d": 88, "O 2p": 5, "P 3p": 1, "the rest": 6}, "shares_of_the_highest_filled_state_percent": {"Co 3d": 67, "O 2p": 31, "the rest": 1}, "shares_of_the_lowest_empty_state_percent": {"Co 3d": 88, "O 2p": 5, "P 3p": 1, "the rest": 6}}, "structure": {"cell": {"a": 8.736, "b": 4.881, "c": 16.818, "beta": 95.88}, "sites": [["Co", "4e", 0.068, 0.2108, 0.3468], ["Co", "4e", 0.168, 0.295, 0.0582], ["Co", "4e", 0.4347, 0.5075, 0.3234], ["H", "4e", 0.4122, 0.702, 0.0669], ["H", "4e", 0.429, 0.0526, 0.4078], ["P", "4e", 0.1844, 0.7088, 0.4458], ["P", "4e", 0.2643, 0.0172, 0.2211], ["O", "4e", 0.0383, 0.6479, 0.9024], ["O", "4e", 0.1138, 0.64, 0.711], ["O", "4e", 0.1406, 0.0992, 0.9525], ["O", "4e", 0.2164, 0.675, 0.0305], ["O", "4e", 0.2468, 0.2422, 0.2855], ["O", "4e", 0.3099, 0.1599, 0.1446], ["O", "4e", 0.3181, 0.7489, 0.397], ["O", "4e", 0.4046, 0.6684, 0.7453], ["O", "4e", 0.4788, 0.2317, 0.4159]], "relaxed_in": "r²SCAN+U (U = 2.3 eV on Co)", "starting_structure": "a measured one from the Crystallography Open Database"}, "ground_state": {"method": "r²SCAN+U", "program": "our DFT code", "energy_above_hull_meV_per_atom": 12, "magnetic_order": "antiferromagnetic"}, "notes_on_the_results": {"notes": ["The remaining notes are on the crystal's structure and ground state.", "The electrons with a U may settle in several states, and this is the lowest that a search found in this cell."]}, "run_times": {"this_property": ["Our DFT code, r²SCAN+U single point with density of states (64 atoms, 45 k-points, 336-point k-mesh for the density of states, spin-polarised): 12 min on 16 vCPUs (AMD EPYC)."]}}